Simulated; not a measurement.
{"step": "Rh(C2H4)2* → Rh(C2H4)* + C2H4*", "covered_by": "AlCl*, 6 in the cell, or 5.9 a nm²", "face": "RhAl(110)", "about": "Part of a network of reactions for the thermal atomic layer deposition of RhAl on itself. The slab was cut from the crystal at rev-vdW-DF2's lattice (a = 2.990 Å), and is 6.4 Å thick, with its lowest 50% of atoms held and Al and Rh outermost. In rev-vdW-DF2 it had the lowest surface energy of 8 endings of 5 low-index faces that aren't polar, each in its smallest cell, at chemical potentials midway between those of the film's equilibria with its two neighbouring solids. In rev-vdW-DF2's tests of this slab with Cl, CO and an adatom, a finer k-mesh than the energies' moved an energy of adsorption by up to 0.04 eV (2.3%), a wider cell (where the site was the same) by 0.009 eV (0.5%), and more held layers by 0.06 eV (3.7%), where the percentages are of those energies' mean size.", "method": "Plane-wave PAW DFT in our DFT code. rev-vdW-DF2 made the structures and vibrations, from starts that learned potentials proposed, and r²SCAN+rVV10, optB88-vdW and RPBE are single points on those structures. optB88-vdW is close kin to rev-vdW-DF2, so their agreement shows little. RPBE has no dispersion, so it binds large fragments too weakly, to the slab and to each other. A star marks what is adsorbed. Energies are electronic, with no zero-point energy unless they say so. PET-MAD ran with D3 dispersion. The slab is Al32Rh32, with its lowest 32 atoms held, in a cell of 1.01 nm² by 25 Å, with a dipole correction. Its k-mesh is 2×2 shifted for structures and 3×3 for energies, which are extrapolated from a Gaussian smearing of 0.2 eV. Each energy had a search for lower electronic states. rev-vdW-DF2's also tested for a magnet, and the other methods have spin only where it found one. In a bond or a structure the slab's atoms are marked (s) and the layer's (l), and z is from the slab's highest atom under the layer alone. Atoms count as bonded within 1.22 times the sum of their covalent radii plus 0.1 Å, and hollows of different stacking aren't told apart. Wavenumbers are with the slab held still, so by the reduced mass the stretch of a bond to one of its atoms is too low, by up to about half where that atom is much the lighter. The layer is held still too, so the stretch of a heavy atom's bond to one of its light atoms can be several times too low. The layer's copies are spectators, and whatever the equation names is added to them. Every structure has that same count, which stay whole on the slab but are arranged anew, and its energy is taken against the layer alone, as its own search arranged it, which needn't be the lowest way. What is added can squeeze the spectators into the rest of a small cell, which can cost more than on a wide face at this coverage. Only a metal atom that is added, bare or in a complex, may bond to spectators, and not if one of its ligands is their like. Any other bond to one counts as another species, and so as another step. Whether such a layer would form, or last at a process's temperature, isn't tested here. Each reactant and product is at its lowest found, in a cell of its own with the whole layer.", "the_layer_alone_in_rev-vdW-DF2": {"copies_by_their_bonds": {"Al to 2 Al and 2 Rh": 6}, "contacts_of_bonding_length_between_copies": {"Al–Cl": 4, "Al–Al": 4}}, "search": "The learned potential PET-MAD began 32 scans, tried tops in 64 further arrangements of the spectators, and refined the lowest. DFT tried 1 of its lowest paths, and a lower one may exist. Moves between sites, of the spectators too, are taken to be faster than the step.", "known_errors": ["Against 15 barriers of small molecules on Ru, Rh, Ir and NiAl, derived from measurements (three are those of functionals that match molecular beams, one of them RPBE), the mean absolute error was 0.41 eV (46% of the mean size) in rev-vdW-DF2, 0.50 (55%) in r²SCAN+rVV10, 0.35 (39%) in optB88-vdW and 0.16 (18%) in RPBE. On average rev-vdW-DF2 put the 7 from the gas 0.56 eV (77%) too low, the 5 splittings on the surface 0.29 eV (31%) too low and the 3 recombinations 0.28 eV (22%) too high. In rev-vdW-DF2, 29 differences between them of over 0.2 eV (0.87 on average) were 58% off, and 86% had the right sign. So rev-vdW-DF2 missed our pass mark (0.2 eV and 25%, with differences under 50% off and 85% right in sign). RPBE met it. Trends between faces are barely tested. No measured case had a halogen, a precursor or a large ligand, or was on Mo or a silicide.", "In all 26 whole reactions that were checked against tabulated enthalpies (of metal halides, carbonyls and RuO₄), all four methods put the way from the gaseous precursor to the film too far uphill, by a mean 1.6 to 1.9 eV a molecule (47% to 57% of the mean size). Their spread doesn't show this error, and how it's shared among the steps is unknown.", "That check is of clean faces. Among spectators only two values were checked, water's binding among O on Ru and CO's barrier to burning among O on Rh (with 0.44 of a layer, against the measured 0.5), and the mean absolute error was 0.18 eV (20% of the mean size) in rev-vdW-DF2, 0.33 (37%) in r²SCAN+rVV10, 0.18 (21%) in optB88-vdW and 0.27 (30%) in RPBE. These are too few for a pass.", "A lower arrangement may exist. A fragment that is no step's reactant has seldom had such a start.", "It found one for 1 of the 2 that had none.", "In 14 random cases with no spin in the narrower cells, VASP's r²SCAN+rVV10 gave the saddles' heights over their two ends within 0.008 eV of this program's on average (1.0% of their mean size), and 0.04 eV at worst."], "outcome": "The top is a saddle that was converged on DFT's forces, with a negative curvature along its mode. DFT relaxations from its two sides gave the structures before and after it. Those could stop at 0.05 eV/Å, so either may be a shelf and no true minimum.", "top_above_the_reactants_eV": {"covered": {"rev-vdW-DF2": 2.73, "r²SCAN+rVV10": 2.82, "optB88-vdW": 2.62, "RPBE": 2.38, "range": "0.44 eV, 17% of their mean size (0.20 eV without RPBE)"}}, "top_above_the_products_eV": {"covered": {"rev-vdW-DF2": 3.5, "r²SCAN+rVV10": 3.62, "optB88-vdW": 3.28, "RPBE": 3.05, "range": "0.57 eV, 17% of their mean size (0.34 eV without RPBE)"}}, "reaction_energy_eV": {"covered": {"rev-vdW-DF2": -0.77, "r²SCAN+rVV10": -0.8, "optB88-vdW": -0.66, "RPBE": -0.67, "range": "0.14 eV, 19% of their mean size (0.14 eV without RPBE)", "signs": "agree"}, "clean": {"rev-vdW-DF2": 0.02, "r²SCAN+rVV10": 0.01, "optB88-vdW": 0.05, "RPBE": -0.02}}, "rates": {"about": "By transition-state theory, at kT/h over the highest in free energy of the top and the two sides, with no tunnelling, diffusion or count of equivalent paths. Where two fragments meet, a constant is per site, and is to be multiplied by both coverages. The adsorbate's atoms vibrate harmonically on a rigid slab, with imaginary modes and those under 50 cm⁻¹ raised to that, which understates the entropy of what is loosely bound. They leave out the layer's own vibrations and the entropy of its arrangements.", "°C": [200, 300, 400], "forward": {"rev-vdW-DF2_zero_point_change_to_the_top_eV": -0.05, "rev-vdW-DF2_prefactor_over_the_top_at_300_°C_per_s": "1.5e+13", "log10_rate_constant_per_s": {"rev-vdW-DF2": [-15.5, -10.4, -6.8], "r²SCAN+rVV10": [-16.4, -11.2, -7.5], "optB88-vdW": [-14.2, -9.4, -6.0], "RPBE": [-11.6, -7.2, -4.2], "range": [4.8, 4.0, 3.3], "range_without_RPBE": [2.2, 1.8, 1.5]}}, "backward": {"rev-vdW-DF2_zero_point_change_to_the_top_eV": -0.02, "rev-vdW-DF2_prefactor_over_the_top_at_300_°C_per_s": "1.8e+13", "log10_rate_constant_per_s": {"rev-vdW-DF2": [-23.9, -17.3, -12.7], "r²SCAN+rVV10": [-25.1, -18.3, -13.6], "optB88-vdW": [-21.5, -15.3, -11.0], "RPBE": [-19.0, -13.3, -9.3], "range": [6.1, 5.0, 4.3], "range_without_RPBE": [3.6, 3.0, 2.6]}}}, "in_rev-vdW-DF2": {"apart": {"Rh(C2H4)2*": "Rh to 2 Al and 2 Rh; Rh to a spectator's Al (×2)", "Rh(C2H4)*": "Rh to 2 Al and 2 Rh; Rh to a spectator's Al (×3)", "C2H4*": "C to 1 Rh (×2)"}, "along_the_path": {"before": {"eV_against_the_top_on_the_structures_mesh": -0.61, "parting_Rh1–C2_Å": 2.23, "bonded": "Rh to 2 Al and 2 Rh; Rh to a spectator's Al"}, "top": {"eV_against_the_top_on_the_structures_mesh": 0.0, "parting_Rh1–C2_Å": 2.87, "bonded": "Rh to 2 Al and 1 Rh; Rh to a spectator's Al"}, "after": {"eV_against_the_top_on_the_structures_mesh": -0.02, "parting_Rh1–C2_Å": 3.33, "bonded": "Rh to 2 Al and 1 Rh; Rh to a spectator's Al"}}, "at_the_top": {"bonds_to_the_slab_Å": {"Rh1–Al(s)": [2.45, 2.51], "Rh1–Rh(s)": [2.83]}, "own_bonds_Å": {"C2–C5": 1.34, "Rh1–C8": 2.19, "Rh1–C11": 2.23, "C8–C11": 1.39}, "bader_charge_e": -1.0, "bader_charges_e": {"Rh1": -0.98, "C2": -0.08, "C5": -0.03, "C8": -0.1, "C11": -0.1}, "work_function_eV": {"the_layer_alone": 4.82, "with_it": 5.18}, "wavenumbers_cm-1": "21i 76 106 124 126 141 146 169 187 204 238 265 321 414 641 798 836 891 906 933 948 955 994 1188 1201 1258 1318 1399 1416 1497 1594 2984 3006 3042 3070 3105 3110 3140 3153", "to_the_nearest_spectators_Å": ["Rh1–Al(l) 2.45", "H10–Al(l) 2.55", "H7–Cl(l) 2.66"]}}, "doubts": ["Some of these results are doubtful; see the notes after them."], "notes_on_the_results": {"doubts": ["In rev-vdW-DF2 1 of 3 starts of Rh(C2H4)* didn't stay as they were. The lowest of those bonded to a spectator, or changed or pushed off one, 0.24 eV below the given state, which may be short-lived.", "In rev-vdW-DF2 the minimum just after the top is shallow, and lies about 3.48 eV above the products' own states. The way on from there wasn't followed, so the barrier may be too low."]}, "run_times": ["a search for a fragment's layers with the learned potential PET-MAD (86 atoms): 1,918 s on 16 vCPUs (AMD EPYC).", "anneals by molecular dynamics, and relaxations with a learned potential, and not DFT (76 atoms): 115 s on one shared H100.", "relaxations with a learned potential, and not DFT (76 atoms): 1 s on one shared H100.", "rev-vdW-DF2 relaxation of a slab in our DFT code, 5 runs (76 atoms): 50 to 126 s each on 16 vCPUs (AMD EPYC, Intel Xeon).", "rev-vdW-DF2 single point on a slab in our DFT code, with a search for lower electronic states, 3 runs (76 to 89 atoms): 17 to 394 s each on 16 vCPUs (AMD EPYC).", "a search for a fragment's poses with the learned potential PET-MAD (77 atoms): 473 s on 16 vCPUs (Intel Xeon).", "a search for a step's saddles with the learned potential PET-MAD, 2 runs (77 to 89 atoms): 953 to 2,229 s each on 16 vCPUs (AMD EPYC, Intel Xeon).", "a search for a fragment's poses among spectators with the learned potential PET-MAD (89 atoms): 464 s on 16 vCPUs (Intel Xeon).", "rev-vdW-DF2 search for a saddle and its ends in our DFT code, with the learned potential PET-MAD choosing the steps (89 atoms): 327 s on 16 vCPUs (AMD EPYC).", "r²SCAN+rVV10 single point on a slab in our DFT code, with a search for lower electronic states, 2 runs (76 to 89 atoms): 108 to 331 s each on 16 vCPUs (AMD EPYC, Intel Xeon).", "optB88-vdW single point on a slab in our DFT code, with a search for lower electronic states, 2 runs (76 to 89 atoms): 49 to 83 s each on 16 vCPUs (AMD EPYC, Intel Xeon).", "RPBE single point on a slab in our DFT code, with a search for lower electronic states, 2 runs (76 to 89 atoms): 30 to 35 s each on 16 vCPUs (AMD EPYC).", "rev-vdW-DF2 force constants of an adsorbate by finite differences in our DFT code, 3 runs (89 atoms): 236 to 1,473 s each on 16 vCPUs (AMD EPYC, Intel Xeon)."]}